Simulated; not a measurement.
{"formula": "EuAcPd4", "space_group": "F-43m", "property": "electric field gradients and quadrupole couplings", "method": {"name": "r²SCAN", "program": "our DFT code", "known_error": "In our tests on 74 crystals, none a known magnet or with a U, 83 quadrupole couplings lay typically 10% from the measured ones, but small ones can be far off, and in four salts with nearly degenerate d orbitals Fe's Mössbauer splittings were mostly 1.6 to 3 times too large."}, "notes": ["The gradients are for atoms at rest. Vzz is the tensor's principal value of largest size. A coupling is the size of eQVzz/h, for the isotope's tabulated quadrupole moment Q (Stone, IAEA, INDC(NDS)-0833, 2021).", "Spin–orbit coupling is left out, which can move the gradients at and beside Eu. In our tests it moved some heavy elements' by next to nothing, and Bi's in Bi₂Se₃ by over half.", "The gradient at Pd is what is left of large parts that cancel. In our repeats of gradients over 0.3 × 10²¹ V/m² that passed our other checks, our DFT code's and VASP's sizes differed by over a quarter at 3 of 36 sites of Pd and 12 of 55 of Pt.", "The gradients are those of the magnetic state, whose order, uneven filling of the orbitals or slight distortion can give a site a gradient or an asymmetry that the structure's symmetry forbids. Where it makes a site's atoms differ, the largest is given. An NQR line leaves out the hyperfine field of that order, which would split it.", "The remaining notes are on the crystal's structure and ground state.", "r²SCAN puts Eu's filled 4f levels too high, which narrows the gap of a compound of divalent Eu or closes it, and its volume can be 5% too small.", "r²SCAN can choose the wrong magnetic order in a metal."], "caution": "The crystal's structure or ground state is in some doubt; see the notes after the results.", "structure": {"cell": {"a": 7.877}, "sites": [["Eu", "4a", 0, 0, 0], ["Ac", "4c", 0.25, 0.25, 0.25], ["Pd", "16e", 0.6254, 0.6254, 0.6254]], "relaxed_in": "r²SCAN", "starting_structure": "a calculated one from the Open Quantum Materials Database"}, "values": {"sites": {"Eu": {"Vzz_1e21_V_per_m2": 0.0}, "Ac": {"Vzz_1e21_V_per_m2": 0.0}, "Pd": {"Vzz_1e21_V_per_m2": -12.3, "asymmetry": 0.0, "Vzz_axis": "along ⟨111⟩", "isotope": "105Pd", "quadrupole_coupling_size_MHz": 196, "highest_NQR_line_MHz": 58.8}}}, "ground_state": {"method": "r²SCAN", "program": "our DFT code", "energy_above_hull_meV_per_atom": 18, "magnetic_order": "ferromagnetic"}, "notes_on_the_results": {"notes": ["Among the atoms of Pd, Vzz lies along 4 different directions.", "By Löwdin's projections, Pd's d orbitals hold 9.31 electrons, and dxy + dx²−y² − (dxz + dyz)/2 − dz² is +0.03, with z along the axis of Vzz. These counts move charge from anions to cations, so they compare only between sites with like neighbours, and to about 0.03 electron. A positive imbalance makes Vzz more positive, but uneven p orbitals, which aren't counted, often outweigh it.", "The remaining notes are on the crystal's structure and ground state.", "Spin–orbit coupling takes the ground state's density of states at the Fermi level from 0.65 to 0.80 per eV per atom. So large a change may come from a sharp peak, and is then unreliable."]}, "run_times": {"this_property": ["Our DFT code, r²SCAN single point with electric field gradients (6 atoms, 15×15×15 k-mesh, spin-polarised): 72 s on 16 vCPUs (Intel Xeon).", "Our DFT code, r²SCAN single point with electric field gradients (6 atoms, 12×12×12 k-mesh, spin-polarised): 2.8 min on 4 vCPUs (Intel Xeon).", "Our DFT code, r²SCAN single point (6 atoms, 1,024 k-points, spin-polarised): 2.0 min on 4 vCPUs (Intel Xeon).", "Together these used 39 vCPU-minutes."]}}